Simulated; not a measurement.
{"formula": "YIrSn", "space_group": "P-62m", "property": "plasma frequency and Fermi velocity", "method": {"name": "r²SCAN", "program": "The DFT code and BoltzTraP2 26.3.1", "known_error": "In our tests on 28 metals, its plasma frequencies missed the measured ones by 13% in the median and were mostly too high, most of all in the magnets Fe and FeSn, at 1.7 and 2.6 times the measured."}, "notes": ["BoltzTraP2 interpolated the bands from 1536 irreducible k-points. The sums over the Fermi surface are at 300 K, without spin–orbit coupling. The plasma frequency is Drude's, unscreened. All electrons are taken to have one mean free path λ, which isn't calculated. Correlations that make electrons heavier are left out."], "structure": {"cell": {"a": 7.484, "c": 3.91}, "sites": [["Y", "3f", 0.4058, 0, 0], ["Ir", "1a", 0, 0, 0], ["Ir", "2d", "1/3", "2/3", 0.5], ["Sn", "3g", 0.74, 0, 0.5]], "relaxed_in": "r²SCAN", "starting_structure": "a calculated one from the Open Quantum Materials Database"}, "values": {"plasma_frequency_eV": 3.38, "rms_fermi_velocity_1e5_m_per_s": 3.57, "resistivity_times_mean_free_path_1e-16_ohm_m2": 18.2, "lowest_plasma_frequency_eV": 2.85, "highest_plasma_frequency_eV": 4.25, "resistivity_times_mean_free_path_along_best_axis_1e-16_ohm_m2": 11.7, "resistivity_times_mean_free_path_along_worst_axis_1e-16_ohm_m2": 25.2}, "ground_state": {"method": "r²SCAN", "program": "dft", "energy_above_hull_meV_per_atom": 0, "magnetic_order": "none"}, "notes_on_the_results": {"notes": ["The plasma frequency is 2.85 eV in the ab plane and 4.25 along c, with a root mean square of 3.38. On their own k-mesh, these sums have 0.72 states per eV and atom at the Fermi level.", "The resistivity times λ is 25.2 × 10⁻¹⁶ Ω m² in the ab plane and 11.7 along c, with a harmonic mean of 18.2."]}, "run_times": {"this_property": ["r²SCAN single point with band energies, 2 runs (9 atoms, 270 k-points): 24 s (bands at 56 k-points) and 28 s (bands at 108 k-points) on 4 vCPUs (AMD EPYC).", "r²SCAN single point with band energies, 7 runs (9 atoms, 270 k-points): from 15 s (bands at 260 k-points) to 61 s (bands at 1,536 k-points) on 16 vCPUs (AMD EPYC), summing to 3.5 min.", "BoltzTraP2, band interpolation and Boltzmann transport, 5 runs (9 atoms, 6 bands): from 4 s (56 irreducible k-points) to 23 s (1,536 irreducible k-points) on 4 vCPUs (AMD EPYC), summing to 43 s.", "Together these used 63 vCPU-minutes."]}}